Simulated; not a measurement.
{"formula": "In2IrO6", "space_group": "Pnnm", "property": "a calculation that gave no result", "of": {"calculation": "magnetocrystalline anisotropy", "settings": {"functional": "r2SCAN", "self-consistent": false}}, "method": {"name": "magnetocrystalline anisotropy, for the crystal as relaxed in r²SCAN", "program": "dft"}, "notes": ["The remaining notes are on the crystal's structure and ground state.", "The magnetic orders were compared without spin–orbit coupling, which is strong on Ir, and can change which is lowest.", "r²SCAN can choose the wrong magnetic order, or give one to a crystal that really has none."], "caution": "The crystal's structure or ground state is in some doubt; see the notes after the results.", "structure": {"cell": {"a": 5.049, "b": 5.38, "c": 8.784}, "sites": [["In", "4e", 0, 0, 0.2004], ["Ir", "2c", 0, 0.5, 0], ["O", "4g", 0.1915, 0.1994, 0], ["O", "8h", 0.2123, 0.6581, 0.1575]], "relaxed_in": "r²SCAN", "starting_structure": "a calculated one from the Alexandria database"}, "ground_state": {"method": "r²SCAN", "program": "dft", "energy_above_hull_meV_per_atom": 86, "magnetic_order": "antiferromagnetic"}, "notes_on_the_results": {"notes": ["The anisotropy is not settled, since second variation couldn't be solved, and self-consistent runs alone aren't made for an order of so low a symmetry. The finest k-mesh has 45 points, with a smearing of 0.05 eV.", "The remaining notes are on the crystal's structure and ground state.", "Without a U, the gap in r²SCAN of a compound with moments on an open d shell can be several times too narrow."]}, "run_times": {"this_calculation": ["r²SCAN single point with force-theorem magnetic anisotropy, stopped by an error (36 atoms, 45 k-points, spin-polarised): 75 s on 16 vCPUs (AMD EPYC).", "r²SCAN single point (36 atoms, 45 k-points, spin-polarised): 33 s on 16 vCPUs (AMD EPYC).", "pymatgen, Ewald sums of magnetic dipoles: 1 s on 4 vCPUs (AMD EPYC).", "Together these used 29 vCPU-minutes."]}}